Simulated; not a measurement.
{"formula": "Sr2Ag3Sn6", "space_group": "P-62m", "property": "plasma frequency and Fermi velocity", "method": {"name": "r²SCAN", "program": "The DFT code and BoltzTraP2 26.3.1", "known_error": "In our tests on 28 metals, its plasma frequencies missed the measured ones by 13% in the median and were mostly too high, most of all in the magnets Fe and FeSn, at 1.7 and 2.6 times the measured."}, "notes": ["BoltzTraP2 interpolated the bands from 420 irreducible k-points. The sums over the Fermi surface are at 300 K, without spin–orbit coupling. The plasma frequency is Drude's, unscreened. All electrons are taken to have one mean free path λ, which isn't calculated. Correlations that make electrons heavier are left out.", "The remaining notes are on the crystal's structure and ground state.", "r²SCAN puts grey tin, the reference for Sn, about 0.1 eV per atom too far below white tin, the metal (against the real difference in Mehl et al., arXiv:2010.07168). So a metal's formation energy can be about 0.1 eV too high for each Sn atom, as our fit to measured intermetallics also finds, with a wide scatter. That changes its energy above the hull only where elemental Sn is a competing phase."], "values": {"plasma_frequency_eV": 3.34, "rms_fermi_velocity_1e5_m_per_s": 5.84, "resistivity_times_mean_free_path_1e-16_ohm_m2": 27.5, "lowest_plasma_frequency_eV": 2.91, "highest_plasma_frequency_eV": 4.06, "resistivity_times_mean_free_path_along_best_axis_1e-16_ohm_m2": 18.4, "resistivity_times_mean_free_path_along_worst_axis_1e-16_ohm_m2": 36.4}, "structure": {"cell": {"a": 8.464, "c": 4.846}, "sites": [["Sr", "2c", "1/3", "2/3", 0], ["Ag", "3g", 0.3603, 0, 0.5], ["Sn", "3f", 0.2041, 0, 0], ["Sn", "3g", 0.6813, 0, 0.5]], "relaxed_in": "r²SCAN", "starting_structure": "a calculated one from the Alexandria database"}, "ground_state": {"method": "r²SCAN", "program": "dft", "energy_above_hull_meV_per_atom": 100, "magnetic_order": "none"}, "notes_on_the_results": {"notes": ["The plasma frequency is 2.91 eV in the ab plane and 4.06 along c, with a root mean square of 3.34. On their own k-mesh, these sums have 0.34 states per eV and atom at the Fermi level.", "The resistivity times λ is 36.4 × 10⁻¹⁶ Ω m² in the ab plane and 18.4 along c, with a harmonic mean of 27.5."]}, "run_times": {"this_property": ["r²SCAN single point with band energies (11 atoms, 200 k-points, bands at 42 k-points): 50 s on 4 vCPUs (Intel Xeon).", "r²SCAN single point with band energies, 6 runs (11 atoms, 200 k-points): from 17 s (bands at 80 k-points) to 45 s (bands at 320 k-points) on 16 vCPUs (AMD EPYC), summing to 3.1 min.", "BoltzTraP2, band interpolation and Boltzmann transport, 4 runs (11 atoms, 5 bands): from 5 s (42 irreducible k-points) to 8 s (420 irreducible k-points) on 4 vCPUs (AMD EPYC), summing to 24 s.", "Together these used 55 vCPU-minutes."]}}